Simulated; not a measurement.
{"material": "amorphous SiO₂/largely crystalline HfO₂ with an oxide layer of 75% Lu and 25% V", "family": "dipole layers between amorphous silica and largely crystalline hafnia", "design": {"dopant": "Lu", "codopant": "V", "share": 25}, "added_cations_1e14_per_cm2": {"Lu": 5.44, "V": 1.81}, "method": "Learned potentials made this structure. NEP89 quenched the two films, and PET-MAD relaxed them, and then, with every mass set to 25 u, melted the middle of the stack at 5000 K, held it at 3200 K for 4.5 ps, cooled it to 1400 K in 9 ps and then to 100 K, and relaxed it. r²SCAN at 500 eV (PAW, Γ point, dipole correction) then relaxed it for up to 12 steps, towards 0.12 eV/Å. Atoms tagged 0 stayed where the potentials put them, and those tagged 2 moved as one body. The undoped stacks' and crystalline oxides' values were calculated beforehand in the DFT code, with the same PAW files. A threshold shift is the vacuum step of a blank, which is the same stack with a layer of HfO₂, less this stack's.", "check_against_measurements": "This method missed its check: for six elements, differences between mean shifts were 0.32 V off, where 0.25 was allowed and predicting no change gives 0.44. That supports a large change's direction, and not its size. The other quantities are unchecked. No measured shift was compared for Lu. No measured shift was compared for V.", "limits": "There is no silicon channel, gate metal or fixed charge, and the layer was put at the interface by hand. The potentials have no explicit long-range electrostatics. PET-MAD's energies favour large dipoles more than r²SCAN's do, so it probably exaggerates differences between layers. The slab's free faces can set its gap. The melt's height is fixed by an assumed volume for each oxide, which the added thickness mostly repeats.", "note": "This is one small glass. Its step scatters from glass to glass by 0.6 to 1.2 V, depending on the layer, so only the mean of many is a prediction. A state's shares are as the DFT code divides it among the atoms, and another division would give other shares.", "zero_of_the_shifts": "The blank only adds HfO₂ to HfO₂, which should shift nothing, yet its vacuum step lies 0.26 ± 0.05 V from that of the stack with no layer, for an unknown cause. So the zero of these shifts is unsure by about that much, and those from the blank were mostly more negative than the measured ones. This layer's mean shift is negative from the blank and positive from the stack with no layer, so the calculation doesn't show which way it moves a threshold.", "threshold_shift_of_all_cells_V": {"mean": -0.107, "standard_error": 0.081, "cells": 127, "mean_from_the_stack_with_no_layer": 0.166}, "r2SCAN": {"vacuum_step_hafnia_less_silica_eV": -3.008, "slab_gap_eV": 0.524, "highest_filled_state_shares": {"O": 0.92, "Si": 0.04, "Hf": 0.0, "Lu": 0.04, "V": 0.0}, "lowest_empty_state_shares": {"O": 0.26, "Si": 0.0, "Hf": 0.02, "Lu": 0.01, "V": 0.71}, "threshold_shift_V": 1.863, "largest_force_left_eV_per_angstrom": 0.116, "dopants": {"Lu": {"effective_coordination_number": 5.0, "oxygen_bond_angstrom": 2.21, "share_of_its_oxygens_on_Si": 0.62, "share_of_its_oxygens_on_Hf": 0.5}, "V": {"effective_coordination_number": 4.15, "oxygen_bond_angstrom": 1.76, "share_of_its_oxygens_on_Si": 0.0, "share_of_its_oxygens_on_Hf": 1.0}}, "Si_O_Si_bridges": 39, "oxygens_on_one_Si": 18, "O_O_bonds": 0}, "structure_from_the_learned_potentials": {"cell_angstrom": [10.5, 10.5, 29.0], "elements": "O O O O O O O O O Si O O Si Si O Si Si Si O O O O O O O Si O O O O O Si O O O O O O O O O O Si Si Si O Si O O O Si O O O Si Si O O Si Si Si O Si O Si Si O O Si O Si Si O Hf O O Hf Hf Hf O O Hf Hf O O O O Hf O O O O Hf Hf Hf Hf Hf O O O O Hf Hf O O O Hf O Hf O O O Hf Hf O O Hf O O Hf O Hf O O O Hf Hf O O O O O O Hf O O O O O O O O O O O O O O Lu Lu Lu O O Lu O O Lu O O O O V V O Lu O", "tags": "0110111011010100010100100010011100100001110011011111110100010000010011112111221212211112112211111122211222221222112122222212122111112212221211111111111111111111111111", "positions_angstrom": [[2.528, 2.356, 7.723], [2.214, 8.561, 10.915], [9.605, 0.001, 10.559], [9.384, 2.866, 5.45], [3.3, 3.784, 12.337], [9.394, 3.149, 11.781], [1.252, 1.778, 14.887], [5.701, 1.542, 8.108], [4.314, 2.044, 10.512], [2.37, 8.765, 9.344], [9.777, 0.232, 5.72], [0.92, 4.901, 11.652], [1.121, 2.605, 8.497], [10.198, 1.18, 14.965], [4.651, 5.591, 5.18], [5.046, 5.304, 8.335], [5.757, 1.38, 6.496], [10.488, 0.157, 9.246], [10.267, 6.33, 7.536], [8.275, 6.834, 14.569], [6.161, 8.542, 7.838], [0.676, 4.146, 8.341], [10.008, 7.946, 16.267], [8.3, 8.687, 6.168], [2.06, 7.514, 8.321], [2.782, 2.344, 6.104], [2.881, 1.235, 12.823], [6.246, 7.569, 5.395], [6.214, 5.723, 7.303], [3.384, 2.863, 14.987], [1.405, 9.962, 8.869], [9.797, 4.636, 11.404], [2.756, 3.814, 5.417], [6.211, 10.37, 6.021], [6.942, 1.995, 10.389], [10.495, 1.789, 7.656], [9.468, 9.701, 8.175], [2.093, 6.323, 6.011], [4.251, 1.66, 5.882], [3.924, 9.12, 8.999], [0.805, 1.711, 9.798], [6.034, 8.784, 10.487], [6.706, 8.83, 6.341], [8.045, 3.649, 6.037], [2.87, 1.404, 14.458], [3.111, 6.391, 12.484], [3.29, 5.213, 5.999], [7.237, 10.014, 12.715], [1.722, 5.117, 14.159], [4.914, 6.647, 9.267], [3.935, 2.29, 12.052], [5.486, 3.988, 9.186], [7.172, 9.527, 15.777], [8.975, 5.672, 12.378], [1.117, 7.121, 7.05], [7.656, 6.143, 13.169], [1.428, 1.684, 5.456], [7.371, 4.934, 5.208], [9.78, 4.975, 8.302], [2.256, 5.063, 12.558], [6.162, 5.963, 5.698], [6.855, 2.518, 6.06], [9.676, 9.382, 6.604], [8.59, 4.231, 7.477], [10.389, 1.69, 6.024], [5.27, 8.25, 9.145], [3.717, 4.89, 7.529], [0.492, 8.458, 6.358], [6.275, 8.814, 12.078], [9.397, 5.124, 9.872], [5.663, 2.38, 9.535], [7.918, 2.704, 16.173], [3.514, 9.099, 23.819], [3.56, 4.29, 18.536], [5.307, 5.352, 18.284], [1.615, 5.135, 18.692], [1.765, 2.699, 23.389], [1.765, 7.948, 23.387], [6.887, 4.065, 18.615], [7.016, 6.658, 23.756], [5.363, 0.014, 18.058], [3.514, 5.284, 22.289], [5.265, 7.947, 23.388], [3.504, 0.378, 20.167], [7.083, 5.458, 20.114], [0.742, 8.203, 13.942], [5.321, 7.93, 17.702], [0.018, 0.034, 22.288], [8.774, 10.136, 18.325], [6.594, 5.022, 13.561], [0.012, 3.849, 23.813], [5.263, 9.414, 22.0], [5.407, 1.259, 19.642], [5.21, 6.986, 19.573], [8.825, 6.098, 16.346], [0.072, 9.314, 17.784], [1.367, 7.133, 15.468], [10.383, 8.049, 19.435], [0.016, 6.66, 23.755], [3.516, 1.409, 23.762], [1.765, 4.163, 21.997], [6.911, 9.179, 17.783], [1.598, 3.865, 15.726], [8.767, 9.418, 21.996], [1.767, 1.436, 21.807], [8.768, 6.689, 21.801], [8.765, 2.697, 23.382], [0.016, 9.101, 23.813], [8.68, 1.314, 19.615], [7.012, 3.847, 23.808], [5.261, 1.435, 21.801], [7.016, 1.408, 23.752], [8.636, 6.849, 19.686], [1.684, 6.935, 19.624], [5.265, 6.686, 21.804], [8.93, 5.021, 18.296], [5.263, 2.698, 23.382], [8.764, 4.166, 21.994], [8.77, 1.438, 21.8], [0.014, 5.283, 22.287], [1.767, 6.685, 21.804], [7.015, 0.031, 22.286], [8.007, 2.292, 17.745], [3.515, 3.85, 23.815], [1.654, 7.834, 17.569], [7.014, 5.283, 22.287], [3.515, 0.032, 22.293], [10.394, 5.625, 20.209], [7.063, 2.659, 19.998], [2.367, 2.511, 19.202], [3.421, 7.997, 19.498], [6.956, 8.056, 19.788], [1.768, 9.412, 21.995], [8.766, 7.95, 23.384], [7.048, 0.191, 20.162], [3.514, 6.658, 23.759], [0.015, 1.408, 23.759], [5.262, 4.164, 21.993], [0.525, 3.274, 17.433], [7.015, 9.099, 23.812], [8.052, 7.303, 17.709], [5.05, 2.873, 18.473], [10.002, 3.006, 19.797], [3.059, 4.715, 16.673], [9.357, 2.509, 15.437], [3.116, 7.98, 15.396], [0.156, 0.477, 20.08], [3.576, 5.513, 20.161], [5.445, 3.622, 14.481], [8.469, 1.287, 11.627], [2.816, 8.373, 12.845], [10.256, 10.46, 16.021], [4.918, 9.09, 12.963], [5.842, 0.09, 14.395], [6.998, 7.414, 12.435], [9.542, 0.54, 13.664], [3.542, 9.006, 17.279], [7.466, 4.309, 16.321], [1.799, 10.47, 18.197], [5.244, 2.091, 13.056], [3.687, 0.23, 15.182], [10.5, 4.215, 18.781], [1.909, 0.986, 19.684], [0.19, 5.439, 16.09], [9.181, 8.995, 14.476], [6.703, 2.051, 15.321]]}, "structure_after_r2SCAN": {"cell_angstrom": [10.5, 10.5, 29.0], "elements": "O O O O O O O O O Si O O Si Si O Si Si Si O O O O O O O Si O O O O O Si O O O O O O O O O O Si Si Si O Si O O O Si O O O Si Si O O Si Si Si O Si O Si Si O O Si O Si Si O Hf O O Hf Hf Hf O O Hf Hf O O O O Hf O O O O Hf Hf Hf Hf Hf O O O O Hf Hf O O O Hf O Hf O O O Hf Hf O O Hf O O Hf O Hf O O O Hf Hf O O O O O O Hf O O O O O O O O O O O O O O Lu Lu Lu O O Lu O O Lu O O O O V V O Lu O", "tags": "0110111011010100010100100010011100100001110011011111110100010000010011112111221212211112112211111122211222221222112122222212122111112212221211111111111111111111111111", "positions_angstrom": [[2.528, 2.356, 7.723], [2.163, 8.652, 10.828], [9.622, 0.004, 10.51], [9.384, 2.866, 5.45], [3.312, 3.748, 12.275], [9.386, 3.115, 11.756], [1.032, 1.699, 14.656], [5.701, 1.542, 8.108], [4.153, 2.017, 10.336], [2.348, 8.819, 9.255], [9.777, 0.232, 5.72], [0.917, 4.812, 11.447], [1.121, 2.605, 8.497], [9.983, 1.128, 14.74], [4.651, 5.591, 5.18], [5.046, 5.304, 8.335], [5.757, 1.38, 6.496], [10.496, 0.183, 9.186], [10.267, 6.33, 7.536], [7.94, 6.802, 14.306], [6.161, 8.542, 7.838], [0.676, 4.146, 8.341], [9.73, 7.854, 16.004], [8.3, 8.687, 6.168], [2.06, 7.514, 8.321], [2.782, 2.344, 6.104], [2.621, 1.219, 12.606], [6.246, 7.569, 5.395], [6.214, 5.723, 7.303], [3.171, 2.744, 14.837], [1.412, 10.021, 8.749], [9.778, 4.589, 11.323], [2.756, 3.814, 5.417], [6.211, 10.37, 6.021], [6.792, 2.0, 10.448], [10.495, 1.789, 7.656], [9.468, 9.701, 8.175], [2.093, 6.323, 6.011], [4.251, 1.66, 5.882], [3.896, 9.156, 8.908], [0.814, 1.72, 9.8], [5.966, 8.873, 10.396], [6.706, 8.83, 6.341], [8.045, 3.649, 6.037], [2.645, 1.32, 14.245], [3.068, 6.359, 12.266], [3.29, 5.213, 5.999], [7.198, 9.728, 12.69], [1.597, 5.114, 13.921], [4.886, 6.66, 9.253], [3.754, 2.185, 11.864], [5.464, 4.001, 9.21], [6.984, 9.48, 15.585], [8.981, 5.636, 12.313], [1.117, 7.121, 7.05], [7.527, 6.004, 12.896], [1.428, 1.684, 5.456], [7.371, 4.934, 5.208], [9.78, 4.975, 8.302], [2.222, 5.036, 12.364], [6.162, 5.963, 5.698], [6.855, 2.518, 6.06], [9.676, 9.382, 6.604], [8.59, 4.231, 7.477], [10.389, 1.69, 6.024], [5.217, 8.261, 9.083], [3.717, 4.89, 7.529], [0.492, 8.458, 6.358], [6.177, 8.648, 11.952], [9.322, 5.105, 9.843], [5.583, 2.385, 9.498], [7.676, 2.651, 15.856], [3.221, 8.99, 23.462], [3.27, 4.211, 18.178], [5.017, 5.271, 17.912], [1.326, 5.062, 18.382], [1.472, 2.59, 23.032], [1.473, 7.839, 23.03], [6.583, 3.977, 18.262], [6.724, 6.549, 23.399], [5.07, -0.044, 17.696], [3.222, 5.175, 21.932], [4.973, 7.838, 23.031], [3.214, 0.284, 19.82], [6.785, 5.348, 19.766], [0.522, 8.143, 13.725], [5.056, 7.866, 17.408], [-0.274, -0.075, 21.931], [8.519, 10.046, 18.051], [6.556, 4.79, 13.237], [-0.28, 3.74, 23.456], [4.971, 9.305, 21.643], [5.11, 1.176, 19.278], [4.929, 6.882, 19.23], [8.543, 6.04, 16.034], [-0.198, 9.226, 17.478], [1.108, 7.03, 15.205], [10.098, 7.945, 19.126], [-0.277, 6.551, 23.398], [3.224, 1.3, 23.405], [1.473, 4.054, 21.64], [6.649, 9.118, 17.549], [1.337, 3.792, 15.407], [8.475, 9.309, 21.639], [1.475, 1.327, 21.45], [8.476, 6.58, 21.444], [8.472, 2.588, 23.025], [-0.277, 8.992, 23.456], [8.392, 1.236, 19.261], [6.72, 3.738, 23.452], [4.969, 1.326, 21.444], [6.724, 1.299, 23.396], [8.354, 6.747, 19.342], [1.403, 6.859, 19.287], [4.972, 6.577, 21.447], [8.659, 4.936, 17.965], [4.971, 2.588, 23.026], [8.472, 4.057, 21.637], [8.478, 1.329, 21.443], [-0.278, 5.174, 21.93], [1.475, 6.576, 21.447], [6.723, -0.078, 21.93], [7.762, 2.208, 17.42], [3.223, 3.741, 23.458], [1.398, 7.781, 17.269], [6.722, 5.174, 21.93], [3.223, -0.077, 21.936], [10.098, 5.516, 19.876], [6.762, 2.552, 19.639], [2.072, 2.429, 18.859], [3.148, 7.895, 19.198], [6.678, 7.949, 19.506], [1.475, 9.303, 21.638], [8.474, 7.841, 23.027], [6.741, 0.085, 19.787], [3.222, 6.549, 23.402], [-0.277, 1.299, 23.402], [4.97, 4.055, 21.636], [0.258, 3.216, 17.105], [6.723, 8.99, 23.456], [7.755, 7.227, 17.41], [4.757, 2.8, 18.135], [9.728, 2.908, 19.475], [2.74, 4.711, 16.364], [9.128, 2.464, 15.146], [2.888, 7.842, 15.108], [-0.101, 0.377, 19.719], [3.308, 5.399, 19.819], [5.197, 3.565, 14.123], [8.429, 1.281, 11.514], [2.704, 8.329, 12.745], [10.009, 10.42, 15.8], [4.83, 8.951, 12.844], [5.662, 0.011, 14.188], [6.78, 7.16, 12.075], [9.365, 0.477, 13.44], [3.298, 8.946, 16.916], [7.187, 4.236, 16.025], [1.557, 10.415, 17.836], [5.024, 1.875, 12.881], [3.413, 0.08, 14.923], [10.215, 4.126, 18.46], [1.628, 0.895, 19.315], [-0.123, 5.339, 15.71], [8.91, 8.944, 14.182], [6.474, 1.981, 15.02]]}, "run_times": ["melt and quench of 2 cells with the learned potential PET-MAD, 64 runs (166 atoms): 2,154 to 5,784 s each on 4 vCPUs (AMD EPYC, Intel Xeon).", "r²SCAN relaxation, 128 runs (166 atoms): 105 to 1,331 s each on 16 vCPUs (AMD EPYC, Intel Xeon).", "HSE06 single point, 4 runs (166 atoms): 448 to 877 s each on 16 vCPUs (AMD EPYC, Intel Xeon)."]}